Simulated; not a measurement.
{"formula": "YSc5Ru4", "space_group": "P4/mmm", "property": "orbital make-up of the electronic states", "method": {"name": "r²SCAN, with Löwdin's projections of the states", "program": "our DFT code", "known_error": "In our tests on 61 crystals, our DFT code and VASP agreed within 0.05 eV on a centre and 1 point on a share nine times in ten, but another choice of orbitals often changes a share by 10 to 60% of itself, and typically moves a centre by 0.1 eV, or by 0.3 for an early metal's d and 0.7 for a metal's p."}, "notes": ["Our DFT code projects the states on free atoms' orbitals, made orthogonal by Löwdin's method, and our own script averages over energy, so counts and shares are approximate.", "A shell's centre is the mean energy of the middle 80% of its filled states, over all its element's atoms, and its marks are the means around their 10% and 90% points. Its count includes its share of the bonds, so a formally empty shell has one too.", "Energies are from the Fermi level, and states are counted down to −12 eV, or −17 for Y 4d and Sc 3d. A shell may have gaps between its marks, so its centre is a mean and needn't be a level. Weight in a distant band can pull a mark far out, and the centre too.", "Densities of states are of both spins, and are converged to about 5%, except beside narrow peaks and in dips. Those at the Fermi level are averaged over about 0.1 eV, so beside a steep edge they take in its tail.", "The rest of the states lies in shells that aren't named, such as most elements' outer s, or in no orbital, as between the atoms. Most metals' empty p shells aren't projected on, so their neighbours' counts and shares take in part of that weight.", "The d shells of Y and Sc are wide enough to take in part of the neighbours' states, so their weight in the filled states and at the Fermi level can be too high."], "values": {"filled_shells": {"Y 4d": {"electrons_per_atom": 2.2, "centre_eV": -1.0, "lower_mark_eV": -2.4, "upper_mark_eV": -0.2}, "Sc 3d": {"electrons_per_atom": 1.8, "centre_eV": -1.76, "lower_mark_eV": -3.1, "upper_mark_eV": -0.4}, "Ru 4d": {"electrons_per_atom": 7.6, "centre_eV": -1.78, "lower_mark_eV": -3.0, "upper_mark_eV": -0.6}}, "states_at_the_fermi_level_per_eV_per_atom": 0.7, "mean_states_per_eV_per_atom_in_ranges_from_the_fermi_level": {"−1.5 to 0 eV": 1.28, "−0.3 to 0 eV": 0.73, "0 to 0.3 eV": 0.63, "0 to 1.5 eV": 0.56}, "shares_at_the_fermi_level_percent": {"Sc 3d": 36, "Y 4d": 22, "Ru 4d": 21, "the rest": 22}, "states_at_the_fermi_level_per_eV_per_atom_of_its_element": {"Y 4d": 1.52, "Sc 3d": 0.5, "Ru 4d": 0.36}}, "structure": {"cell": {"a": 3.227, "c": 18.047}, "sites": [["Y", "1a", 0, 0, 0], ["Sc", "1d", 0.5, 0.5, 0.5], ["Sc", "2h", 0.5, 0.5, 0.154], ["Sc", "2h", 0.5, 0.5, 0.3257], ["Ru", "2g", 0, 0, 0.2328], ["Ru", "2g", 0, 0, 0.4115]], "relaxed_in": "r²SCAN", "starting_structure": "a calculated one from the Alexandria database"}, "ground_state": {"method": "r²SCAN", "program": "our DFT code", "energy_above_hull_meV_per_atom": 51, "magnetic_order": "none"}, "notes_on_the_results": {"notes": ["Within 1.5 eV of the Fermi level the density of states, per eV and atom and averaged over about 0.1 eV, is highest (1.83) at −1.00 eV. Within 1.5 eV of the Fermi level it is lowest (0.30) at +1.00 eV."]}, "run_times": {"this_property": ["Our DFT code, r²SCAN single point with density of states (10 atoms, 363 k-points, 1,600-point k-mesh for the density of states): 19 s on 16 vCPUs (AMD EPYC)."]}}